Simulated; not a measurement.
{"formula": "NaIn(BF4)2", "space_group": "P-3", "property": "Bader charges", "method": {"name": "r²SCAN, with Bader's analysis of the density", "program": "our DFT code", "known_error": "In our tests on over 100 crystals, our DFT code's and VASP's mean charges of an element differed by 0.01 e in the median, and by about 0.3 e at most, in perchlorates, where our DFT code's match a calculation with all the electrons."}, "notes": ["A Bader charge is not an oxidation state: in a salt it's usually smaller, and in an alloy it also counts how the atoms share the space.", "Our own script averages the atoms' charges, and gives any maximum of the density on a bond between two like atoms of a non-metal or metalloid to those atoms.", "The remaining notes are on the crystal's structure and ground state.", "The gap of a halide in r²SCAN is typically 25 to 35% too narrow, by our tests."], "values": {"mean_charges_e": {"Na": 0.92, "In": 0.98, "B": 2.52, "F": -0.87}, "mean_basin_volumes_Å3": {"Na": 8.2, "In": 28.8, "B": 1.0, "F": 16.3}}, "structure": {"cell": {"a": 5.09, "c": 7.946}, "sites": [["Na", "1a", 0, 0, 0], ["In", "1b", 0, 0, 0.5], ["B", "2d", "1/3", "2/3", 0.2403], ["F", "2d", "1/3", "2/3", 0.4178], ["F", "6g", 0.1064, 0.3829, 0.1833]], "relaxed_in": "r²SCAN", "starting_structure": "a calculated one from the Alexandria database"}, "ground_state": {"method": "r²SCAN", "program": "our DFT code", "energy_above_hull_meV_per_atom": 8, "magnetic_order": "none"}, "notes_on_the_results": {"notes": ["The basins leave out 5% of the cell, where the density is under 0.001 electrons per bohr³."]}, "run_times": {"this_property": ["Our DFT code, r²SCAN single point with Bader charges (12 atoms, 288 k-points): 24 s on 4 vCPUs (Intel Xeon)."]}}